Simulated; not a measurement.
{"formula": "Rb2CeAg2S4", "space_group": "C2/m", "property": "orbital make-up of the electronic states", "method": {"name": "r²SCAN+rVV10, with Löwdin's projections of the states", "program": "our DFT code", "known_error": "In our tests on 61 crystals, our DFT code and VASP agreed within 0.05 eV on a centre and 1 point on a share nine times in ten, but another choice of orbitals often changes a share by 10 to 60% of itself, and typically moves a centre by 0.1 eV, or by 0.3 for an early metal's d and 0.7 for a metal's p."}, "notes": ["Our DFT code projects the states on free atoms' orbitals, made orthogonal by Löwdin's method, and our own script averages over energy, so counts and shares are approximate.", "A shell's centre is the mean energy of the middle 80% of its filled states, over all its element's atoms, and its marks are the means around their 10% and 90% points. Its count includes its share of the bonds, so a formally empty shell has one too.", "Energies are from the valence-band top, and states are counted down to −12 eV, or −17 for Rb 4p, Ce 5d and S 3p. A shell may have gaps between its marks, so its centre is a mean and needn't be a level. Weight in a distant band can pull a mark far out, and the centre too.", "The shares of the highest filled and the lowest empty state are means over any states that are degenerate with them. Those within 0.3 eV can differ, since a flatter band nearby can outweigh that state.", "The rest of the states lies in shells that aren't named, such as most elements' outer s, or in no orbital, as between the atoms. Most metals' empty p shells aren't projected on, so their neighbours' counts and shares take in part of that weight.", "The d shell of Ce is wide enough to take in part of the neighbours' states, so its weight in the filled states can be too high.", "These states are calculated without spin–orbit coupling, which would split Ce 4f and Rb 4p.", "The remaining notes are on the crystal's structure and ground state.", "r²SCAN leaves the 4f electron of trivalent Ce at the Fermi level, which can make an insulator a metal. A partly filled 4f shell has several states in r²SCAN, and a calculation can end in one that is up to 0.1 eV per atom above the lowest.", "r²SCAN+rVV10 puts Cu's and Ag's filled d levels too high, so such a compound's gap is typically 0.6 to 1.1 eV too narrow, and can close."], "caution": "The crystal's structure or ground state is in some doubt; see the notes after the results.", "values": {"filled_shells": {"Rb 4p": {"electrons_per_atom": 6.0, "centre_eV": -10.84, "lower_mark_eV": -11.2, "upper_mark_eV": -10.7}, "Ag 4d": {"electrons_per_atom": 9.8, "centre_eV": -3.68, "lower_mark_eV": -4.7, "upper_mark_eV": -1.5}, "Ce 5d": {"electrons_per_atom": 2.2, "centre_eV": null, "lower_mark_eV": null, "upper_mark_eV": -1.4}, "Ce 4f": {"electrons_per_atom": 1.0, "centre_eV": -1.14, "lower_mark_eV": -2.4, "upper_mark_eV": -0.5}, "S 3p": {"electrons_per_atom": 4.8, "centre_eV": -2.28, "lower_mark_eV": -4.4, "upper_mark_eV": -0.7}}, "shares_within_0.3_eV_of_the_valence_band_top_percent": {"S 3p": 63, "Ag 4d": 25, "Ce 4f": 7, "Ce 5d": 3, "the rest": 2}, "shares_within_0.3_eV_of_the_conduction_band_bottom_percent": {"Ce 4f": 97, "S 3p": 2, "Ce 5d": 1, "the rest": 1}, "shares_of_the_highest_filled_state_percent": {"S 3p": 61, "Ag 4d": 22, "Ce 4f": 16, "the rest": 1}, "shares_of_the_lowest_empty_state_percent": {"Ce 4f": 99, "the rest": 1}}, "structure": {"cell": {"a": 14.985, "b": 4.14, "c": 7.806, "beta": 109.79}, "sites": [["Rb", "4i", 0.1352, 0, 0.5662], ["Ag", "4i", 0.3201, 0, 0.0173], ["Ce", "2a", 0, 0, 0], ["S", "4i", 0.1922, 0, 0.1869], ["S", "4i", 0.4887, 0, 0.231]], "relaxed_in": "r²SCAN+rVV10", "starting_structure": "a calculated one from the Alexandria database"}, "ground_state": {"method": "r²SCAN+rVV10", "program": "our DFT code", "energy_above_hull_meV_per_atom": 0, "magnetic_order": "none"}, "notes_on_the_results": {"notes": ["Part of Ce 5d lies far down, among the s bands, which pull its lower mark down to −12.2 eV, and can pull its centre too, which comes out at −3.84 eV, so neither is given as a value.", "The highest energy at which Rb 4p holds most of the states is −10.60 eV, and the next band begins 5.65 eV above that.", "The remaining notes are on the crystal's structure and ground state.", "Its Ce comes out tetravalent, with no moment, which is doubtful in a compound without N, O, F or Cl: in our tests Ce was trivalent in all 30 such compounds that had a gap and a measured structure, though most of their formulas ask for that. So the real crystal, if it exists, may have moments on Ce, and then a narrower gap or none, whatever the method's usual error."]}, "run_times": {"this_property": ["Our DFT code, r²SCAN+rVV10 single point with density of states (9 atoms, 256 k-points, 1,568-point k-mesh for the density of states): 26 s on 16 vCPUs (AMD EPYC)."]}}